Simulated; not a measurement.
{"formula": "Rh2S3", "space_group": "Pbcn", "property": "surface energy and band edges", "of": {"face": "(1 0 0)", "termination": "S, with Rh at 0.38 Å beneath it as cut"}, "method": {"name": "r²SCAN on a slab, with HSE06 for the band edges that are marked so", "program": "dft", "known_error": "In our tests on ten faces, ionisation energies were on average 0.4 eV off in HSE06 and 0.8 in r²SCAN, and up to 1.1 and 1.7 too low (MgO), and seven faces' affinities 0.3 and 0.4 eV off on average, and up to 0.9 and 1.2; the surface energy is untested."}, "notes": ["The cut breaks 10.8 Rh–S (2.39 Å) bonds per nm², for the two new faces together.", "The slab is bare and stoichiometric. A learned potential (PET-OMat) chose its cut and starting positions, from which r²SCAN relaxed it, with its middle held. A reconstruction may have been missed."], "caution": "The crystal's structure or ground state is in some doubt; see the notes after the results.", "structure": {"cell": {"a": 8.514, "b": 6.005, "c": 6.163}, "sites": [["Rh", "8d", 0.1064, 0.2487, 0.0327], ["S", "4c", 0, 0.548, 0.25], ["S", "8d", 0.1515, 0.1092, 0.3935]], "relaxed_in": "r²SCAN", "starting_structure": "a measured one from the Crystallography Open Database", "slab": {"atoms": 60, "thickness_A": 25.5, "surface_cell": {"a": 6.01, "b": 6.16, "gamma": 90.0}}}, "values": {"surface_energy_J_per_m2": 0.83, "ionisation_energy_eV": 5.32, "electron_affinity_eV": 4.86, "ionisation_energy_hse06_eV": 5.62, "electron_affinity_hse06_eV": 4.47, "gap_at_face_eV": 0.46, "tensile_surface_stress_averaged_over_directions_N_per_m": 0.0, "outer_atoms_move_out_from_slab_middle_A": {"S": -0.01}}, "ground_state": {"method": "r²SCAN", "program": "dft", "energy_above_hull_meV_per_atom": 0, "magnetic_order": "none"}, "notes_on_the_results": {"notes": ["The band edges in HSE06 rest on its gap for the crystal, of 1.15 eV. In our tests on eight semiconductors of Ru or Ir, HSE06's gaps were 0.3 eV wider than measured on average, and r²SCAN's were the nearer in six.", "The remaining notes are on the crystal's structure and ground state.", "In r²SCAN, a gap as narrow as this crystal's is often half the real one, or less."]}, "run_times": {"this_property": ["The learned potential PET-OMat, first guess at the structure, which DFT may not use (20 atoms): 9 s on 4 vCPUs (AMD EPYC).", "The learned potential PET-OMat, screening and relaxations of candidate slabs, 3 runs (at most 128 atoms): from 58 s (1 face) to 4.1 min (12 faces) on 16 vCPUs, summing to 6.4 min.", "r²SCAN relaxation in a fixed cell, 6 runs (cell with vacuum): from 23 s (40 atoms, 12 k-points, 6 steps) to 55 s (60 atoms, 12 k-points, 5 steps) on 16 vCPUs (AMD EPYC), summing to 3.4 min.", "r²SCAN single point, 9 runs: from 19 s (40 atoms, 20 k-points, cell with vacuum) to 1.7 min (60 atoms, 63 k-points, cell with vacuum) on 16 vCPUs, summing to 6.0 min.", "r²SCAN single point, 6 runs: from 16 s (20 atoms, 100 k-points) to 31 s (40 atoms, 6 k-points, cell with vacuum) on 4 vCPUs (AMD EPYC), summing to 2.3 min.", "r²SCAN single point with band energies, 3 runs (60 atoms, cell with vacuum): from 57 s to 1.8 min (both of those: 20 k-points, bands at 20 k-points) on 16 vCPUs (AMD EPYC), summing to 3.7 min.", "r²SCAN single point with band energies (20 atoms, 64 k-points, bands at 1 k-point): 14 s on 4 vCPUs (AMD EPYC).", "HSE06 single point with band energies (20 atoms, 64 k-points, bands at 1 k-point): 29 s on 16 vCPUs (AMD EPYC).", "HSE06 single point, 3 runs (40 atoms, cell with vacuum): from 61 s to 1.9 min (both of those: 6 k-points) on 16 vCPUs (AMD EPYC), summing to 4.2 min.", "Together these used 6.6 vCPU-hours.", "These runs were for 4 cuts of its faces together."]}}